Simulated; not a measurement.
{"formula": "MgCd2Se2S", "space_group": "Cmc2_1", "property": "self-trapping of a carrier as a small polaron", "of": {"carrier": "hole"}, "method": {"name": "r²SCAN+rVV10 supercell at one k-point, searched from several distortions in PBEsol, with the carrier's self-interaction avoided by taking its energy from an orbital of the distorted, neutral cell and its forces from a run with a twentieth of it, and corrected for the cell's size", "program": "VASP 6.6.1, with our DFT code for the permittivities, and pydefect 0.10.1 for the correction", "known_error": "In 34 cases in oxides and halides, of which only three were free holes, it agreed with measurement on whether a carrier traps itself."}, "notes": ["A starting distortion around a single atom was calculated for Se and S, and for no other element.", "The remaining notes are on the crystal's structure and ground state.", "The gap in r²SCAN+rVV10 is typically 20 to 30% too narrow, by our tests."], "values": {"trapping_energy_eV": 0.0}, "structure": {"cell": {"a": 12.679, "b": 7.286, "c": 6.844}, "sites": [["Mg", "4a", 0, 0.153, 0], ["Cd", "8b", 0.1608, 0.3266, 0.4818], ["Se", "8b", 0.1607, 0.327, 0.869], ["S", "4a", 0, 0.1538, 0.3571]], "relaxed_in": "r²SCAN+rVV10", "starting_structure": "a calculated one from the Alexandria database"}, "ground_state": {"method": "r²SCAN+rVV10", "program": "our DFT code", "energy_above_hull_meV_per_atom": 42, "magnetic_order": "none"}, "notes_on_the_results": {"notes": ["The supercell has 48 atoms, and its images lie 10.0 Å apart. In that cell, at one mean-value k-point, away from Γ, VASP relaxed four starting distortions with PBEsol, and then with r²SCAN+rVV10 the lowest that stayed localised and the likeliest that didn't. In r²SCAN+rVV10, at that k-point, the undistorted cell's highest filled orbital is 62% on Se, 22% on S and 14% on Cd, counting only what lies within spheres about the atoms.", "No self-trapped hole was found. Held on a single Se (one with 3 Cd and 1 Mg neighbours), it costs 0.19 eV more than a free hole at the valence-band top, and is on the verge of spreading out. So the trapping energy is given as 0. A large polaron, wider than the cell, isn't ruled out."]}, "run_times": {"this_property": ["Our DFT code, r²SCAN single point, 2 runs (12 atoms): 14 s (36 k-points) and 30 s (120 k-points) on 4 vCPUs (AMD EPYC).", "Our DFT code, r²SCAN single point with band energies, 2 runs (12 atoms, 36 k-points): 13 s (bands at 4 k-points) and 38 s (bands at 55 k-points) on 4 vCPUs (AMD EPYC).", "Our DFT code, r²SCAN DFPT Γ-point phonons, permittivity and Born charges with their ground state (12 atoms, 60 k-points, 5×5×5 k-mesh for the density and further k-points of its own for the field's response): 7.2 min on 4 vCPUs (Intel Xeon 6975P-C).", "pydefect, finite-size charge corrections, 3 runs: 3 to 6 s each on 4 vCPUs (AMD EPYC), summing to 12 s."]}}